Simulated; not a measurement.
{"material": "amorphous Cu₅₃Ni₃₃Si₁₄", "family": "amorphous metals", "design": {"base": "Cu", "second": "Si", "second_percent": 14, "third": "Ni", "third_percent": 33, "fourth": null, "fourth_percent": 0}, "nominal_atomic_percent": {"Cu": 53.0, "Ni": 33.0, "Si": 14.0}, "method": "The learned potential PET-MAD-S 1.6 cooled 6 melts of about 100 atoms (starting temperature 1600 to 1900 K) at 17 to 53 K/ps, with its pressure corrected to DFT's, to 45% of their starting temperature, and then to 300 K in a few ps. r²SCAN then relaxed each glass's atoms and volume at 0 K. So fast a quench leaves more disorder than a real glass has, and the composition may really crystallise or unmix. VASP then calculated the cells in r²SCAN at one k-point, without spin. A cell counts as relaxed if no force is over 0.15 eV/Å. For the moduli, our DFT code relaxed the atoms of each cell further, to a tolerance of 0.01 eV/Å, in r²SCAN at one k-point, at VASP's volume and with spin treated as in VASP. In the cells that gave moduli, no atom moved by more than 0.14 Å. Our DFT code then relaxed the atoms again under each of six strains, at ±1%. A cell gives no moduli if an atom then moves by over 0.15 Å. The cells that stay elastic may be stiffer than the others. One k-point is coarse for a metal, so a finer mesh could move the moduli either way. The moduli are Voigt's averages, an upper bound. Neighbours are counted within the mean of their solid-angle shells, and their means are over the atoms. The mean bond length averages each kind of bond's median. The formation energy is from the elements' crystals and molecules, whose runs had their own cutoff and k-meshes, with no correction.", "check_against_measurements": {"summary": "Against measurements on amorphous metals, this method's mean error, and its root-mean-square error in a change, were: density 3% high and 9% (31 cases); Young's modulus 9% low and 17% (58 cases, and 2 with no value). Over amorphous materials of all sorts, they were 1% high and 2% for 50 bond lengths, and 1% high and 13% for 53 coordination numbers. No formation energy or thermal conductivity was compared. Magnetisations were compared almost only for alloys rich in Fe, Co and Ni. The spins start parallel, so a dilute alloy can keep a moment here and really be no ferromagnet, as Co₄₅Y₅₅ did, with 0.12 T. Moduli for which DFT relaxed the atoms under strain, as here, weren't compared with measurements. In those that were, a learned potential proposed how the atoms shift, which relaxes them less fully, and so gives stiffer values. So this record's method is probably further below measured moduli, on average, than that comparison shows.", "properties": {"density": {"bar": "missed, with an error in a change of 9%, against a bar of 5.5% and 80% for predicting no change", "least_change_taken_as_resolved": "10%"}, "Young's modulus": {"bar": "unchecked", "least_change_taken_as_resolved": "22%"}}}, "caution": "Some of these results are doubtful; see the notes after them.", "density_g_per_cm3": {"mean": 8.299, "standard_error": 0.008, "cells": 6}, "youngs_modulus_gpa": {"mean": 94.676, "standard_error": 3.14, "cells": 4}, "mean_coordination": {"mean": 12.127, "standard_error": 0.038, "cells": 6}, "mean_bond_length_angstrom": {"mean": 2.514, "standard_error": 0.003, "cells": 6}, "formation_energy_ev_per_atom": {"mean": -0.076, "standard_error": 0.004, "cells": 6}, "reuss_lower_bound_on_youngs_modulus_gpa": 75.079, "neighbours": {"Cu": {"Cu": {"number": 7.61, "median_distance_angstrom": 2.542}, "Ni": {"number": 3.358, "median_distance_angstrom": 2.552}, "Si": {"number": 1.305, "median_distance_angstrom": 2.514}}, "Ni": {"Cu": {"number": 5.394, "median_distance_angstrom": 2.552}, "Ni": {"number": 4.505, "median_distance_angstrom": 2.544}, "Si": {"number": 2.49, "median_distance_angstrom": 2.331}}, "Si": {"Cu": {"number": 4.94, "median_distance_angstrom": 2.514}, "Ni": {"number": 5.869, "median_distance_angstrom": 2.331}, "Si": {"number": 0.143, "median_distance_angstrom": 2.715}}}, "notes_on_the_results": {"known_limit": "A later test found that the cells of amorphous Cu₅₃Ni₃₃Si₁₄ have partly unmixed. On average, Cu is 73% of the atoms in a cell's richer half and 35% in the other, where a random mix would give about 61% and 45%. The means over the cells may therefore depend on their size, and needn't be a uniform film's.", "remarks": ["1 of the 6 melts showed Bragg peaks at first, and ended amorphous only when cooled again, faster.", "Cell 5 gave no elastic constants. An atom moved by over 0.15 Å under a strain of 1%, which doesn't count as elastic.", "Cell 6 gave no elastic constants. An atom moved by over 0.15 Å under a strain of 1%, which doesn't count as elastic.", "For Si–Si, over half of the pairs counted lie more than 0.4 Å beyond the sum of their covalent radii, so the figures may take in near contacts as well as bonds."]}, "run_times": ["tight r²SCAN relaxation in our DFT code, 6 runs (98 to 102 atoms): 23 to 74 s each on 16 vCPUs (AMD EPYC, Intel Xeon).", "r²SCAN relaxations in our DFT code at a strain of each sign, 26 runs (98 to 102 atoms): 39 to 130 s each on 16 vCPUs (AMD EPYC, Intel Xeon)."]}